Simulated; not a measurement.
{"formula": "TlGdS2", "space_group": "R-3m", "property": "band gap and magnetic moments under pressure", "method": {"name": "r²SCAN+rVV10, from cells of slightly less and more volume with the shape and atoms relaxed, at 0 K", "program": "dft", "known_error": "In our tests of r²SCAN on nine mostly stiff crystals without moments, the gap's dE/d ln V was on average 1.0 eV from the measured one and its dE/dP 7 meV per GPa, though a soft crystal's error per GPa can be many times that, and those tests say nothing of a magnet's slopes."}, "notes": ["The slopes leave out spin–orbit coupling, which can change them.", "The remaining notes are on the crystal's structure and ground state.", "The gap in r²SCAN+rVV10 is typically 20 to 30% too narrow, by our tests.", "With spin–orbit coupling a gap in r²SCAN+rVV10 is usually too narrow, so it needn't be nearer the real one than the gap without.", "r²SCAN+rVV10 can choose the wrong magnetic order, or give one to a crystal that really has none."], "caution": "Some of these results are doubtful; see the notes after them.", "structure": {"cell": {"a": 4.039, "c": 22.327}, "sites": [["Tl", "3a", 0, 0, 0], ["Gd", "3b", 0, 0, 0.5], ["S", "6c", 0, 0, 0.2339]], "relaxed_in": "r²SCAN+rVV10", "starting_structure": "a calculated one from the Materials Project"}, "values": {"gap_slope_with_pressure_meV_per_GPa": null, "gap_slope_with_log_volume_eV": null, "least_direct_gap_slope_with_log_volume_eV": null, "log_moment_slope_with_log_volume": 0.0, "hydrostatic_bulk_modulus_GPa": 51.2}, "ground_state": {"method": "r²SCAN+rVV10", "program": "dft", "energy_above_hull_meV_per_atom": 0, "band_gap_eV": 1.83, "band_gap_with_spin_orbit_eV": 1.73, "magnetic_order": "antiferromagnetic"}, "notes_on_the_results": {"notes": ["With 2% less and more volume (steps of 0.02 in ln V), and the shape and atoms relaxed, in the same magnetic order, the pressure changes by +1.07 and −0.98 GPa, which is a bulk modulus of 51.2 GPa. Each 1% of volume changes a by 0.33% and c by 0.33%.", "The r²SCAN+rVV10 gap changes by −56 meV when squeezed and by +38 meV when stretched. Those make no single slope. The squeezed side alone gives a dE/d ln V of 2.78 eV and the stretched side 1.88, and neither counts as a result.", "The least direct gap changes by −26 meV when squeezed and by +13 meV when stretched. Those make no single slope. The squeezed side alone gives a dE/d ln V of 1.28 eV and the stretched side 0.64, and neither counts as a result.", "The integral of the spin density's size, which is 1.78 μB per atom, changes by −0.01% when squeezed and by +0.01% when stretched, so d ln m/d ln V is 0.00.", "The remaining notes are on the crystal's structure and ground state.", "In rougher runs, whose k-points may differ, another magnetic order has nearly the lowest one's energy, and a gap in r²SCAN+rVV10 that is about 0.4 eV wider."]}, "run_times": {"this_property": ["r²SCAN+rVV10 relaxation in a fixed cell, 7 runs (8 atoms, 200 k-points, spin-polarised): from 11 s (1 step) to 16 s (3 steps) on 16 vCPUs (AMD EPYC), summing to 1.7 min.", "r²SCAN+rVV10 single point with band energies, 3 runs (8 atoms, 200 k-points, spin-polarised): from 11 s (bands at 54 k-points) to 12 s (bands at 65 k-points) on 16 vCPUs (AMD EPYC), summing to 35 s.", "Together these used 36 vCPU-minutes."]}}